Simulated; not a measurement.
{"formula": "BaSrTe2", "space_group": "P4/mmm", "property": "lattice thermal conductivity", "of": {"temperature_K": 600}, "method": {"name": "the phonons' Boltzmann equation with three-phonon, four-phonon and isotope scattering, and wave-like tunnelling between branches, on forces from r²SCAN+rVV10", "program": "The DFT code, phono3py 4.13 and FourPhonon 1.3, with our own scripts for the force constants", "known_error": "In our test of r²SCAN near 300 K on 44 crystals that are bonded in three dimensions, it lay typically 13% above single crystals' measured values and 50% above polycrystals', and one in ten was off by a factor of 2."}, "notes": ["Ba and Sr are ordered here on sites with like surroundings, over which a real sample may mix them at random. The conductivity is the ordered model's. Scattering by disorder is left out, so the disordered alloy's may be several times lower, above all where it mixes unlike masses.", "The conductivity is a mean over directions, for the perfect lattice as it is at 0 K, whether or not that survives to this temperature.", "The force constants were fitted to the forces in 96 randomly displaced supercells, with Born charges found by perturbation theory with r²SCAN.", "The strongest bonds set the cubic forces' share, which says little of a loosely held atom.", "The carriers' medians are weighted by the heat that each mode carries, and that of the free path needn't be the product of the other two. These medians follow whichever modes still carry the heat, so more scattering can raise them.", "Branches are counted from the lowest at each wavevector.", "The phonons' mesh has 3,757 wavevectors, and a listed mode's share of the heat is that of all its equivalent wavevectors together. The modes nearest Γ also stand for the longer waves that the mesh misses, so their shares, and those of the lowest frequencies, depend on the mesh. The four-phonon rates are sampled at random, so the lifetime and share of a mode that is scattered mostly that way can be far off.", "Tunnelling between branches is in the conductivity, and is left out of the shares of the heat and of the medians.", "An element's sites are numbered in the order in which the structure lists them.", "Wavevectors q are in the reciprocal axes of the conventional cell.", "The values leave out spin–orbit coupling.", "The remaining notes are on the crystal's structure and ground state.", "The gap in r²SCAN+rVV10 is typically 20 to 30% too narrow, by our tests.", "With spin–orbit coupling a gap in r²SCAN+rVV10 is usually too narrow, so it needn't be nearer the real one than the gap without."], "caution": "Some of these results are doubtful; see the notes after them.", "values": {"conductivity_W_per_m_K": 2.9, "conductivity_by_axis_W_per_m_K": {"a": 3.0, "b": 3.0, "c": 2.7}, "isotopically_pure_conductivity_W_per_m_K": 2.9, "conductivity_in_100_nm_grains_W_per_m_K": 2.2, "conductivity_by_axis_within_one_100_nm_grain_W_per_m_K": {"a": 2.3, "b": 2.3, "c": 2.0}, "frequency_below_which_heat_is_carried_in_100_nm_grains_cm-1": {"50%": 54, "90%": 81}, "percent_of_heat_by_the_lowest_three_branches_in_100_nm_grains": 62, "lattice_thermal_diffusivity_mm2_per_s": 2.8, "isochoric_heat_capacity_MJ_per_m3_K": 1.02, "heat_carriers": {"median_free_path_nm": 14, "median_speed_km_per_s": 1.7, "median_lifetime_ps": 6.9, "percent_of_heat_capacity_that_carries_half_the_heat": 6.7}, "frequency_below_which_heat_is_carried_cm-1": {"50%": 49, "90%": 78}, "percent_of_heat_by_frequency_cm-1": {"0 to 10": 8, "10 to 20": 10, "20 to 30": 9, "30 to 40": 11, "40 to 50": 15, "50 to 60": 16, "60 to 70": 14, "70 to 80": 10, "80 to 90": 4, "over 90": 5}, "percent_of_heat_by_branch": {"1": 33, "2": 21, "3": 14, "4": 12, "5": 9, "6": 6, "7 to 12": 4}, "modes_that_carry_the_most_heat": [{"branch": 1, "at": "q = (1/17, 0, 0)", "equivalent_wavevectors": 4, "frequency_cm-1": 7, "speed_km_per_s": 1.6, "lifetime_ps": 540, "percent_of_heat": 2.7}, {"branch": 1, "at": "q = (1/17, 1/17, 1/13)", "equivalent_wavevectors": 8, "frequency_cm-1": 11, "speed_km_per_s": 1.6, "lifetime_ps": 240, "percent_of_heat": 1.8}, {"branch": 2, "at": "q = (0, 0, 1/13)", "equivalent_wavevectors": 2, "frequency_cm-1": 6, "speed_km_per_s": 1.6, "lifetime_ps": 690, "percent_of_heat": 1.5}, {"branch": 1, "at": "q = (0, 0, 1/13)", "equivalent_wavevectors": 2, "frequency_cm-1": 6, "speed_km_per_s": 1.6, "lifetime_ps": 690, "percent_of_heat": 1.5}, {"branch": 1, "at": "q = (1/17, 1/17, 0)", "equivalent_wavevectors": 4, "frequency_cm-1": 9, "speed_km_per_s": 1.6, "lifetime_ps": 320, "percent_of_heat": 1.2}, {"branch": 2, "at": "q = (1/17, 1/17, 0)", "equivalent_wavevectors": 4, "frequency_cm-1": 9, "speed_km_per_s": 1.6, "lifetime_ps": 280, "percent_of_heat": 1.1}, {"branch": 3, "at": "q = (1/17, 0, 1/13)", "equivalent_wavevectors": 8, "frequency_cm-1": 18, "speed_km_per_s": 3.4, "lifetime_ps": 25, "percent_of_heat": 0.9}, {"branch": 1, "at": "q = (2/17, 1/17, 0)", "equivalent_wavevectors": 8, "frequency_cm-1": 14, "speed_km_per_s": 1.5, "lifetime_ps": 140, "percent_of_heat": 0.8}], "heat_capacity_weighted_anharmonic_linewidth_percent_of_frequency": 3.3, "that_linewidth_without_four_phonon_scattering_percent": 1.3, "cubic_forces_at_classical_thermal_displacements_percent_of_harmonic": 28, "four_phonon_percent_of_heat_carrying_phonons_scattering": 25, "tunnelling_percent_of_conductivity": 4}, "structure": {"cell": {"a": 4.848, "c": 6.855}, "sites": [["Ba", "1a", 0, 0, 0], ["Sr", "1d", 0.5, 0.5, 0.5], ["Te", "1b", 0, 0, 0.5], ["Te", "1c", 0.5, 0.5, 0]], "relaxed_in": "r²SCAN+rVV10", "starting_structure": "a calculated one from the Alexandria database"}, "ground_state": {"method": "r²SCAN+rVV10", "program": "dft", "energy_above_hull_meV_per_atom": 24, "magnetic_order": "none"}, "notes_on_the_results": {"notes": ["The conductivity would be 52% higher without four-phonon scattering, and unchanged in the relaxation-time approximation. The rise without four-phonon scattering is more than those collisions' share suggests, partly since it rests on modes with little other scattering, which are sampled coarsely.", "Our own correction for the longest sound waves, which phono3py's mesh samples poorly, gives 5% of the conductivity.", "The grains' walls are taken to scatter every phonon. The conductivity in grains includes 0.13 W/(m K) of tunnelling, which was calculated again with the walls' scattering added to the modes' widths. The values by axis within one grain include tunnelling.", "Tunnelling isn't calculated again for the mean values without four-phonon scattering and with one isotope of each element, but is held at 0.13 W/(m K).", "By the fitted force constants, the lowest optical mode at Γ is 44 cm⁻¹, moving the atoms mostly perpendicular to c, with 58% of its kinetic energy on Te (38% on Te1 and 20% on Te2), 25% on Ba and 17% on Sr; and the lowest mode of the waves that double the cell, at Z, is 31 cm⁻¹, moving the atoms mostly perpendicular to c, with 54% of its kinetic energy on Ba and 46% on Te (46% on Te2). Under 40 cm⁻¹ the fit can be off by tens of cm⁻¹, and can hide a weak instability. A mode can be low because its atoms are heavy, so these shares needn't show which atom is held most loosely.", "A separate calculation of its harmonic spectrum, by frozen waves, found no imaginary mode at its own wavevectors.", "The remaining notes are on the crystal's structure and ground state.", "Another structure of this formula, one from Alexandria in space group R-3m, lies 18 meV per atom below the crystal."]}, "run_times": {"this_property": ["Drawing of randomly displaced supercells: 1 s on 4 vCPUs (Intel Xeon).", "r²SCAN+rVV10 single point, 70 runs: from 5 s (24 atoms, 2×2×2 k-mesh) to 29 s (32 atoms, 12 k-points) on 16 vCPUs, summing to 12 min.", "r²SCAN+rVV10 single point, 30 runs: from 12 s (16 atoms, 2×2×2 k-mesh) to 63 s (32 atoms, 4 k-points) on 4 vCPUs (Intel Xeon), summing to 14 min.", "r²SCAN DFPT permittivity and Born charges with their ground state (4 atoms, 96 k-points, further k-points of its own for the field's response): 36 s on 4 vCPUs (Intel Xeon).", "phono3py and FourPhonon, phonon Boltzmann transport with three-phonon scattering and randomly sampled four-phonon processes, after a fit of force constants to given forces (4 atoms, 3,757 three-phonon q-points): 2.2 min on 16 vCPUs (Intel Xeon).", "Together these used 4.8 vCPU-hours."]}}